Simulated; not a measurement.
{"formula": "Tb7RhBr12", "space_group": "R-3", "property": "infrared spectrum", "method": {"name": "r²SCAN+rVV10, from the harmonic vibrations at Γ and the Born charges, with the response to a field in r²SCAN", "program": "our DFT code", "known_error": "In our tests of r²SCAN on 200 measured infrared and Raman lines of 41 crystals, half of the frequencies were within 1.6% and nine in ten within 7%, soft ones worst, but no intensity was compared with a measurement; none of those tests used our PAW files with 4f in the core."}, "notes": ["By symmetry, the optical modes are 9Ag + 9Eg, seen in Raman spectra alone; and 10Au + 10Eu, seen in infrared spectra alone.", "Only a few kinds of bond are examined in naming a mode's motion, so it may also stretch others.", "The lines are at their harmonic, transverse frequencies, and a negative one is imaginary. Stability away from Γ wasn't calculated. Intensities are areas, averaged over directions and for a mole of the formula as it's written. A relative one has the largest as 100, and is null where symmetry forbids the line. Brackets give the direction of the field that is absorbed. Only the main shares of the kinetic energy are given.", "The remaining notes are on the crystal's structure and ground state.", "Tb is calculated as trivalent, with its 4f electrons held in the core, so their moment and levels are left out. Its PAW file is pslibrary's, regenerated with an added f projector that was set by agreement with VASP."], "caution": "Some of these results are doubtful; see the notes after them.", "structure": {"cell": {"a": 14.581, "c": 10.064}, "sites": [["Tb", "3a", 0, 0, 0], ["Tb", "18f", 0.0455, 0.1673, 0.3505], ["Rh", "3b", 0, 0, 0.5], ["Br", "18f", 0.0187, 0.5877, 0.1612], ["Br", "18f", 0.0495, 0.1798, 0.8434]], "relaxed_in": "r²SCAN+rVV10", "starting_structure": "a calculated one from the Materials Project"}, "values": {"infrared_active_lines": 20, "strongest_line_cm-1": null}, "ground_state": {"method": "r²SCAN+rVV10", "program": "our DFT code", "energy_above_hull_meV_per_atom": 7, "magnetic_order_without_4f_moments": "none"}, "notes_on_the_results": {"notes": ["In r²SCAN+rVV10 the least direct gap is only 0.18 eV, under our limit of 0.3 eV, below which the response to a field may not be converged. So the spectrum's numbers are only as calculated, and the instability is unsure too. None but the number of lines counts as a value.", "The second strongest line, at 221 cm⁻¹, is 82% as strong as the strongest, so a small error could make them change places.", "The Born charges, as means over directions and each element's atoms, are 2.93 for Tb, −3.81 for Rh and −1.39 for Br. A line's dipole needn't follow from the mean Born charges, since their principal values run from 1.66 to 11.65 for Tb and from −2.77 to −0.59 for Br.", "An imaginary frequency means that in r²SCAN+rVV10 the crystal would distort along that vibration. Moving the atoms along the vibration at 42i cm⁻¹ would lower the space group to R3.", "The remaining notes are on the crystal's structure and ground state.", "In r²SCAN+rVV10, a gap as narrow as this crystal's is often half the real one, or less."]}, "run_times": {"this_property": ["Our DFT code, r²SCAN+rVV10 finite-difference Γ-point phonons with their ground state (20 atoms, 4×4×4 k-mesh): 11 min on 16 vCPUs (AMD EPYC).", "Our DFT code, r²SCAN DFPT permittivity and Born charges with their ground state (20 atoms, 4×4×4 k-mesh, 8×8×8 k-mesh for the field's response in a reduced basis): 5.9 min on 16 vCPUs (AMD EPYC).", "Together these used 4.4 vCPU-hours."]}}